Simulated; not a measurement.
{"material": "amorphous SiO₂/largely crystalline HfO₂ with an oxide layer of 75% Ca and 25% Sr", "family": "dipole layers between amorphous silica and largely crystalline hafnia", "design": {"dopant": "Sr", "codopant": "Ca", "share": 75}, "added_cations_1e14_per_cm2": {"Ca": 5.44, "Sr": 1.81}, "method": "Learned potentials made this structure. NEP89 quenched the two films, and PET-MAD relaxed them, and then, with every mass set to 25 u, melted the middle of the stack at 5000 K, held it at 3200 K for 4.5 ps, cooled it to 1400 K in 9 ps and then to 100 K, and relaxed it. r²SCAN at 500 eV (PAW, Γ point, dipole correction) then relaxed it for up to 12 steps, towards 0.12 eV/Å. Atoms tagged 0 stayed where the potentials put them, and those tagged 2 moved as one body. The undoped stacks' and crystalline oxides' values were calculated beforehand in the DFT code, with the same PAW files. A threshold shift is the vacuum step of a blank, which is the same stack with a layer of HfO₂, less this stack's.", "check_against_measurements": "This method missed its check: for six elements, differences between mean shifts were 0.32 V off, where 0.25 was allowed and predicting no change gives 0.44. That supports a large change's direction, and not its size. The other quantities are unchecked. No measured shift was compared for Ca. Measured with Sr alone, in other stacks: the most negative of five caps of unknown dose (Kirsch et al., Applied Physics Letters, 2008), whose shifts were 0.25 to 0.6 V in size (Sivasubramani et al., VLSI Symposium 2007).", "limits": "There is no silicon channel, gate metal or fixed charge, and the layer was put at the interface by hand. The potentials have no explicit long-range electrostatics. PET-MAD's energies favour large dipoles more than r²SCAN's do, so it probably exaggerates differences between layers. The slab's free faces can set its gap. The melt's height is fixed by an assumed volume for each oxide, which the added thickness mostly repeats.", "note": "This is one small glass. Its step scatters from glass to glass by 0.6 to 1.2 V, depending on the layer, so only the mean of many is a prediction. A state's shares are as the DFT code divides it among the atoms, and another division would give other shares.", "zero_of_the_shifts": "The blank only adds HfO₂ to HfO₂, which should shift nothing, yet its vacuum step lies 0.26 ± 0.05 V from that of the stack with no layer, for an unknown cause. So the zero of these shifts is unsure by about that much, and those from the blank were mostly more negative than the measured ones.", "threshold_shift_of_all_cells_V": {"mean": -0.994, "standard_error": 0.088, "cells": 128, "mean_from_the_stack_with_no_layer": -0.729}, "r2SCAN": {"vacuum_step_hafnia_less_silica_eV": -0.239, "slab_gap_eV": 3.753, "highest_filled_state_shares": {"O": 0.96, "Si": 0.0, "Hf": 0.04, "Ca": 0.0, "Sr": 0.0}, "lowest_empty_state_shares": {"O": 0.61, "Si": 0.34, "Hf": 0.0, "Ca": 0.03, "Sr": 0.02}, "threshold_shift_V": -0.736, "largest_force_left_eV_per_angstrom": 0.09, "dopants": {"Ca": {"effective_coordination_number": 5.11, "oxygen_bond_angstrom": 2.325, "share_of_its_oxygens_on_Si": 0.68, "share_of_its_oxygens_on_Hf": 0.48}, "Sr": {"effective_coordination_number": 4.09, "oxygen_bond_angstrom": 2.492, "share_of_its_oxygens_on_Si": 0.75, "share_of_its_oxygens_on_Hf": 0.25}}, "Si_O_Si_bridges": 39, "oxygens_on_one_Si": 17, "O_O_bonds": 0}, "structure_from_the_learned_potentials": {"cell_angstrom": [10.5, 10.5, 29.0], "elements": "O O O O O O Si O Si Si Si O O O O O Si Si Si O O O O O O Si Si Si O O O Si O O O O Si O O O O Si O O O O Si Si O O Si Si O O Si O O O O O Si Si Si Si O O O Si O O O Si O O Hf O O Hf O Hf O O O Hf O Hf O O O O Hf O Hf Hf Hf Hf O O O O O O Hf O O O Hf O Hf O O O O Hf O O Hf Hf O O O Hf O O Hf O Hf O O O Hf Hf O O O Hf Hf O O O O Hf O O O O O Ca Sr Ca Sr O O Ca Ca Ca O Ca O O", "tags": "1011100110110100010100100110001000010111100100001000111100111110010101012111221222212211122121112112112221111211222212122112211221112212211122211111111111111111", "positions_angstrom": [[8.04, 2.814, 9.82], [5.072, 6.774, 6.634], [5.768, 2.854, 12.292], [8.049, 4.335, 11.868], [0.226, 7.921, 11.944], [7.881, 7.636, 6.297], [1.552, 8.604, 6.639], [7.12, 7.597, 11.285], [3.805, 5.718, 9.929], [4.148, 9.952, 6.472], [8.647, 0.612, 13.946], [4.916, 6.816, 10.19], [2.979, 3.093, 6.541], [7.404, 6.538, 14.84], [3.766, 5.393, 8.364], [9.77, 1.144, 8.729], [4.413, 2.364, 6.773], [2.075, 2.768, 15.747], [8.202, 1.289, 9.132], [3.218, 4.827, 11.026], [1.189, 4.68, 8.123], [5.832, 3.13, 6.465], [1.128, 1.713, 14.848], [2.469, 7.542, 7.504], [9.342, 5.638, 5.576], [1.113, 8.265, 10.711], [3.2, 10.116, 11.777], [9.357, 4.074, 6.022], [6.7, 7.83, 8.488], [0.802, 9.751, 7.503], [1.236, 6.791, 9.806], [0.252, 5.694, 8.984], [4.373, 0.968, 5.924], [9.897, 6.681, 7.984], [2.63, 5.498, 6.041], [7.155, 5.458, 9.667], [3.447, 0.871, 8.926], [8.071, 1.91, 13.078], [0.63, 9.65, 9.948], [5.135, 5.897, 13.702], [10.043, 6.356, 14.873], [7.42, 2.819, 6.745], [1.883, 1.278, 8.743], [5.627, 8.796, 15.522], [0.444, 3.66, 5.934], [4.423, 2.023, 8.361], [1.805, 4.212, 6.666], [0.62, 0.262, 8.742], [3.248, 1.755, 16.281], [3.784, 10.035, 8.064], [9.432, 7.019, 6.443], [6.34, 7.835, 6.911], [4.5, 9.875, 12.709], [9.744, 4.957, 10.024], [6.566, 7.0, 9.918], [2.652, 8.704, 11.16], [8.34, 2.939, 5.336], [7.462, 1.465, 7.678], [5.547, 4.89, 16.179], [3.786, 0.564, 10.508], [6.174, 5.411, 14.818], [8.223, 4.349, 10.206], [8.779, 6.596, 15.823], [3.541, 6.37, 7.089], [8.438, 3.956, 7.42], [7.524, 0.25, 10.076], [2.795, 9.296, 5.767], [7.21, 3.281, 12.821], [5.598, 9.187, 6.347], [10.113, 0.186, 13.446], [0.24, 7.899, 5.9], [1.174, 0.308, 13.935], [7.748, 3.074, 21.645], [3.675, 3.286, 18.147], [2.188, 6.56, 19.492], [8.89, 8.178, 19.809], [7.747, 10.075, 21.646], [3.909, 1.32, 22.143], [8.897, 2.964, 17.993], [1.244, 6.569, 23.238], [7.791, 1.322, 23.603], [10.276, 6.571, 21.844], [10.275, 3.071, 21.846], [7.539, 2.908, 19.54], [2.538, 4.82, 23.614], [1.244, 3.069, 23.238], [3.602, 8.292, 19.994], [3.485, 6.629, 17.899], [8.768, 1.302, 20.098], [7.791, 4.822, 23.601], [6.498, 3.069, 23.232], [6.31, 8.271, 20.034], [9.161, 4.82, 22.13], [2.346, 3.017, 19.595], [5.014, 4.89, 18.277], [7.574, 10.088, 19.553], [0.098, 1.32, 23.658], [1.16, 4.689, 19.5], [8.753, 8.072, 16.521], [5.352, 1.319, 23.664], [3.663, 1.323, 19.942], [6.315, 1.202, 19.439], [1.244, 10.069, 23.238], [0.097, 4.821, 23.66], [2.498, 6.573, 21.656], [6.146, 3.148, 17.996], [10.12, 4.61, 18.134], [8.966, 4.958, 19.833], [4.777, 1.522, 17.983], [10.274, 10.069, 21.847], [1.044, 9.812, 17.709], [2.09, 0.54, 12.556], [5.022, 10.07, 21.851], [6.498, 6.568, 23.232], [2.539, 1.323, 23.615], [5.351, 8.318, 23.663], [4.938, 8.264, 18.478], [9.161, 1.32, 22.131], [1.207, 1.433, 19.26], [2.496, 3.074, 21.655], [7.749, 6.574, 21.645], [7.427, 6.56, 19.624], [0.537, 6.564, 17.826], [2.539, 8.322, 23.612], [3.91, 8.319, 22.141], [1.118, 8.326, 19.711], [7.186, 9.843, 16.15], [5.351, 4.819, 23.663], [7.79, 8.321, 23.6], [1.832, 9.606, 14.735], [2.252, 10.119, 19.376], [10.172, 8.49, 18.179], [0.097, 8.318, 23.66], [5.022, 3.07, 21.851], [6.406, 4.792, 19.807], [6.498, 10.068, 23.233], [9.162, 8.32, 22.13], [5.951, 1.001, 16.33], [6.4, 9.535, 17.959], [8.639, 5.439, 16.962], [5.023, 6.569, 21.849], [3.909, 4.819, 22.142], [2.496, 10.076, 21.656], [3.684, 4.996, 20.009], [3.812, 10.039, 17.975], [2.571, 4.017, 14.839], [7.064, 4.067, 14.256], [5.884, 8.146, 13.348], [1.853, 6.276, 15.674], [10.338, 1.224, 17.347], [9.056, 6.638, 12.608], [7.53, 9.927, 13.848], [6.129, 6.653, 18.072], [3.914, 4.068, 12.988], [6.159, 0.651, 11.664], [7.387, 2.881, 16.206], [8.63, 0.98, 15.538], [3.86, 10.216, 15.447], [1.011, 3.41, 16.913], [8.843, 10.124, 17.965]]}, "structure_after_r2SCAN": {"cell_angstrom": [10.5, 10.5, 29.0], "elements": "O O O O O O Si O Si Si Si O O O O O Si Si Si O O O O O O Si Si Si O O O Si O O O O Si O O O O Si O O O O Si Si O O Si Si O O Si O O O O O Si Si Si Si O O O Si O O O Si O O Hf O O Hf O Hf O O O Hf O Hf O O O O Hf O Hf Hf Hf Hf O O O O O O Hf O O O Hf O Hf O O O O Hf O O Hf Hf O O O Hf O O Hf O Hf O O O Hf Hf O O O Hf Hf O O O O Hf O O O O O Ca Sr Ca Sr O O Ca Ca Ca O Ca O O", "tags": "1011100110110100010100100110001000010111100100001000111100111110010101012111221222212211122121112112112221111211222212122112211221112212211122211111111111111111", "positions_angstrom": [[8.036, 2.8, 9.792], [5.072, 6.774, 6.634], [5.74, 2.778, 12.088], [7.986, 4.368, 11.753], [0.273, 7.872, 11.975], [7.881, 7.636, 6.297], [1.552, 8.604, 6.639], [7.236, 7.497, 11.208], [3.863, 5.665, 9.93], [4.148, 9.952, 6.472], [8.624, 0.54, 13.633], [4.977, 6.751, 10.213], [2.979, 3.093, 6.541], [7.307, 6.409, 14.748], [3.766, 5.393, 8.364], [9.77, 1.144, 8.729], [4.413, 2.364, 6.773], [1.997, 2.687, 15.51], [8.202, 1.289, 9.132], [3.187, 4.77, 10.968], [1.189, 4.68, 8.123], [5.832, 3.13, 6.465], [0.985, 1.612, 14.699], [2.469, 7.542, 7.504], [9.342, 5.638, 5.576], [1.092, 8.254, 10.701], [3.182, 10.097, 11.712], [9.357, 4.074, 6.022], [6.7, 7.83, 8.488], [0.802, 9.751, 7.503], [1.19, 6.802, 9.792], [0.252, 5.694, 8.984], [4.373, 0.968, 5.924], [9.897, 6.681, 7.984], [2.63, 5.498, 6.041], [7.152, 5.412, 9.504], [3.447, 0.871, 8.926], [8.081, 1.907, 12.849], [0.6, 9.645, 9.947], [5.125, 5.809, 13.385], [9.879, 5.918, 14.93], [7.42, 2.819, 6.745], [1.883, 1.278, 8.743], [5.613, 8.662, 15.199], [0.444, 3.66, 5.934], [4.423, 2.023, 8.361], [1.805, 4.212, 6.666], [0.62, 0.262, 8.742], [3.24, 1.696, 15.878], [3.784, 10.035, 8.064], [9.432, 7.019, 6.443], [6.34, 7.835, 6.911], [4.463, 9.823, 12.649], [9.741, 4.934, 9.992], [6.614, 6.938, 9.867], [2.648, 8.689, 11.082], [8.34, 2.939, 5.336], [7.462, 1.465, 7.678], [5.291, 4.783, 15.836], [3.809, 0.546, 10.478], [6.069, 5.323, 14.579], [8.217, 4.343, 10.113], [8.65, 6.571, 15.728], [3.541, 6.37, 7.089], [8.438, 3.956, 7.42], [7.536, 0.212, 10.035], [2.795, 9.296, 5.767], [7.165, 3.242, 12.622], [5.598, 9.187, 6.347], [10.09, 0.126, 13.14], [0.24, 7.899, 5.9], [1.107, 0.24, 13.756], [7.696, 2.995, 21.245], [3.615, 3.184, 17.785], [2.133, 6.516, 19.127], [8.852, 8.118, 19.432], [7.695, 9.996, 21.246], [3.857, 1.241, 21.742], [8.817, 3.041, 17.513], [1.192, 6.49, 22.837], [7.74, 1.243, 23.202], [10.224, 6.492, 21.443], [10.223, 2.992, 21.445], [7.509, 2.866, 19.144], [2.487, 4.741, 23.213], [1.192, 2.99, 22.838], [3.54, 8.217, 19.601], [3.393, 6.57, 17.51], [8.734, 1.255, 19.658], [7.739, 4.743, 23.2], [6.447, 2.99, 22.832], [6.268, 8.171, 19.625], [9.109, 4.742, 21.73], [2.248, 2.944, 19.197], [4.93, 4.8, 17.947], [7.516, 10.01, 19.181], [0.046, 1.241, 23.258], [1.081, 4.638, 19.189], [8.802, 8.163, 15.961], [5.3, 1.24, 23.263], [3.61, 1.245, 19.537], [6.278, 1.129, 19.044], [1.193, 9.99, 22.838], [0.045, 4.742, 23.259], [2.446, 6.494, 21.256], [6.085, 3.071, 17.613], [10.085, 4.63, 17.844], [8.933, 4.778, 19.533], [4.721, 1.444, 17.64], [10.222, 9.99, 21.446], [0.991, 9.772, 17.359], [2.09, 0.568, 12.437], [4.97, 9.991, 21.45], [6.446, 6.49, 22.831], [2.487, 1.244, 23.214], [5.299, 8.24, 23.263], [4.884, 8.181, 18.098], [9.11, 1.241, 21.73], [1.141, 1.333, 18.966], [2.444, 2.995, 21.255], [7.697, 6.495, 21.245], [7.407, 6.467, 19.17], [0.566, 6.522, 17.504], [2.487, 8.243, 23.212], [3.859, 8.24, 21.74], [1.053, 8.287, 19.36], [7.161, 9.738, 15.814], [5.299, 4.741, 23.263], [7.739, 8.242, 23.2], [1.769, 9.491, 14.475], [2.213, 10.046, 19.014], [10.142, 8.445, 17.832], [0.045, 8.24, 23.26], [4.97, 2.991, 21.45], [6.371, 4.719, 19.416], [6.446, 9.99, 22.832], [9.11, 8.241, 21.73], [5.884, 0.879, 15.95], [6.36, 9.447, 17.585], [8.488, 5.914, 17.228], [4.971, 6.49, 21.448], [3.857, 4.74, 21.742], [2.444, 9.997, 21.256], [3.612, 4.925, 19.609], [3.764, 9.959, 17.586], [2.394, 3.95, 14.574], [6.987, 3.991, 14.063], [5.832, 8.02, 13.077], [1.852, 6.252, 15.398], [10.249, 1.191, 17.109], [9.094, 6.55, 12.597], [7.465, 9.91, 13.453], [6.003, 6.557, 17.691], [3.867, 3.901, 12.886], [6.17, 0.55, 11.64], [7.285, 2.644, 15.847], [8.591, 0.839, 15.229], [3.852, 10.121, 15.131], [1.034, 3.284, 16.763], [8.788, 10.04, 17.602]]}, "run_times": ["melt and quench of 2 cells with the learned potential PET-MAD, 64 runs (160 atoms): 1,913 to 5,039 s each on 4 vCPUs (AMD EPYC, Intel Xeon).", "r²SCAN relaxation, 128 runs (160 atoms): 140 to 830 s each on 16 vCPUs (AMD EPYC, Intel Xeon).", "HSE06 single point, 4 runs (160 atoms): 437 to 638 s each on 16 vCPUs (AMD EPYC)."]}